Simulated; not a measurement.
{"formula": "ZrRhSi", "space_group": "P2_1/m", "property": "electric field gradients and quadrupole couplings", "method": {"name": "r²SCAN", "program": "dft", "known_error": "In our tests on 74 crystals, 83 quadrupole couplings of various elements lay typically 10% from the measured ones, and within 25% four times in five, though small ones can be far off."}, "notes": ["The gradients are for atoms at rest. Vzz is the tensor's principal value of largest size. A coupling is the size of eQVzz/h, for the isotope's tabulated quadrupole moment Q (Stone, IAEA, INDC(NDS)-0833, 2021). A site's number counts its element's sites in the structure's order."], "caution": "Some of these results are doubtful; see the notes after them.", "values": {"sites": {"Zr1": {"Vzz_1e21_V_per_m2": -3.81, "asymmetry": 0.59, "Vzz_axis": "along c", "isotope": "91Zr", "quadrupole_coupling_size_MHz": 16.2, "highest_NQR_line_MHz": 4.59}, "Zr2": {"Vzz_1e21_V_per_m2": -1.5, "asymmetry": 0.38, "Vzz_axis": "at 44° to its shortest bond (to Si)", "isotope": "91Zr", "quadrupole_coupling_size_MHz": 6.38, "highest_NQR_line_MHz": 1.86}, "Zr3": {"Vzz_1e21_V_per_m2": -2.07, "asymmetry": 0.07, "Vzz_axis": "towards a neighbouring Si", "isotope": "91Zr", "quadrupole_coupling_size_MHz": 8.81, "highest_NQR_line_MHz": 2.64}, "Rh1": {"Vzz_1e21_V_per_m2": 4.29, "asymmetry": 0.62}, "Rh2": {"Vzz_1e21_V_per_m2": -3.68, "asymmetry": 0.09}, "Rh3": {"Vzz_1e21_V_per_m2": -3.94, "asymmetry": 0.95}, "Si1": {"Vzz_1e21_V_per_m2": -0.56, "asymmetry": 0.8}, "Si2": {"Vzz_1e21_V_per_m2": -0.64, "asymmetry": 0.93}, "Si3": {"Vzz_1e21_V_per_m2": 0.85, "asymmetry": 0.54}}}, "structure": {"cell": {"a": 6.632, "b": 3.807, "c": 11.39, "beta": 90.48}, "sites": [["Zr", "2e", 0.0154, 0.25, 0.2059], ["Zr", "2e", 0.5239, 0.25, 0.1202], ["Zr", "2e", 0.6548, 0.25, 0.4231], ["Rh", "2e", 0.0136, 0.25, 0.5936], ["Rh", "2e", 0.1475, 0.25, 0.9562], ["Rh", "2e", 0.6462, 0.25, 0.7059], ["Si", "2e", 0.2261, 0.25, 0.4144], ["Si", "2e", 0.277, 0.25, 0.7493], ["Si", "2e", 0.771, 0.25, 0.9217]], "relaxed_in": "r²SCAN", "starting_structure": "a calculated one from the Alexandria database"}, "ground_state": {"method": "r²SCAN", "program": "dft", "energy_above_hull_meV_per_atom": 16, "magnetic_order": "none"}, "notes_on_the_results": {"notes": ["At Rh1, Rh2, Rh3, Si1, Si2 and Si3, a coarser mesh of k-points may change the gradient by up to a quarter, or by 0.04 × 10²¹ V/m² where it is small.", "Where the asymmetry is near 1, Vzz's sign and axis say little.", "The remaining notes are on the crystal's structure and ground state.", "The crystal lies 16 meV per atom above another structure of this formula, one built by analogy with a form of ZrIrSi, in space group Pnma."]}, "run_times": {"this_property": ["r²SCAN single point with electric field gradients, 2 runs (18 atoms): 13 s (324 k-points) and 42 s (672 k-points) on 16 vCPUs."]}}